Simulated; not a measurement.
{"formula": "LiCu2PdCl6", "space_group": "P1", "property": "effective masses", "method": {"name": "r²SCAN without spin–orbit coupling or phonons, as the bare bands' conductivity masses, averaged over each edge's carriers at 300 K", "program": "The DFT code and BoltzTraP2 26.3.1"}, "notes": ["A carrier's mass is the harmonic mean over directions.", "The distance to the next band is the least at one k-point, among the states within 0.1 eV of the edge.", "A density-of-states mass is that of one band with both spins which would hold as many carriers.", "The moments are held in their order, which a real crystal may have lost at 300 K. Another order, even of nearly the same energy, can halve or double a heavy mass.", "Coordinates of k are in the reciprocal axes of the conventional cell.", "The remaining notes are on the crystal's structure and ground state.", "r²SCAN binds monovalent Cu in halides too weakly against divalent Cu and the metal, by 0.3 to 0.5 eV for each Cu atom in our tests against measurement. So it makes the real CuCl, CuBr and CuI unstable, and halides with less Cu too stable.", "r²SCAN can choose the wrong magnetic order, or give one to a crystal that really has none."], "caution": "Some of these results are doubtful; see the notes after them.", "values": {"electron_mass_mₑ": 3.8, "electron_masses_by_direction_mₑ": {"at 6° from b": 1.9, "at 15° from c": 5.2, "at 15° from the normal to the bc plane": 14}, "electron_density_of_states_mass_mₑ": 3.4, "effective_density_of_conduction_states_at_300_K_per_cm3": 1.6e+20, "conduction_bottom_at": "zone-boundary point k = (0, 0.5, 0)", "distance_to_the_next_conduction_band_of_its_spin_eV": 0.79, "distance_to_the_conduction_bottom_of_the_other_spin_eV": 0.81, "hole_mass_mₑ": 7.4, "hole_masses_by_direction_mₑ": {"at 16° from the normal to the ab plane": 5.4, "at 14° from [110]": 6.3, "at 12° from [1−10]": 15}, "hole_density_of_states_mass_mₑ": 7.7, "effective_density_of_valence_states_at_300_K_per_cm3": 5.4e+20, "valence_top_at": "near k = (0.35, −0.36, 0.42)", "distance_to_the_next_valence_band_of_its_spin_eV": 0.1, "distance_to_the_valence_top_of_the_other_spin_eV": 0.3}, "structure": {"cell": {"a": 6.322, "b": 6.459, "c": 6.334, "alpha": 87.75, "beta": 64.45, "gamma": 68.1}, "sites": [["Li", "1a", 0, 0, 0], ["Cu", "1a", 0.4506, 0.387, 0.8338], ["Cu", "1a", 0.4626, 0.8576, 0.2763], ["Pd", "1a", 0.9872, 0.5394, 0.5514], ["Cl", "1a", 0.1488, 0.3022, 0.7875], ["Cl", "1a", 0.1764, 0.7712, 0.5977], ["Cl", "1a", 0.4114, 0.7243, -0.0148], ["Cl", "1a", 0.5411, 0.1565, 0.1027], ["Cl", "1a", 0.8157, 0.3021, 0.4914], ["Cl", "1a", 0.8023, 0.7945, 0.3516]], "relaxed_in": "r²SCAN", "starting_structure": "a calculated one from the Alexandria database"}, "ground_state": {"method": "r²SCAN", "program": "dft", "energy_above_hull_meV_per_atom": 53, "magnetic_order": "ferromagnetic", "kind_of_order_is_decided_in_this_method": false}, "notes_on_the_results": {"notes": ["HSE06 puts the conduction bottom at zone-boundary point k = (0, 0.5, −0.5), so the electrons' masses may differ from these.", "HSE06 puts the valence top at zone-boundary point k = (0, 0.5, −0.5), so the holes' masses may differ from these.", "The gap of these bands, 0.16 eV, is well under HSE06's, 0.75, but HSE06 can overstate the gaps of such compounds, so either may be the nearer.", "The remaining notes are on the crystal's structure and ground state.", "The crystal's relaxation moved far from the starting structure.", "The magnetic order is undecided, since the lowest states are too close to rank with confidence.", "Without a U, the gap in r²SCAN of a compound with moments on an open d shell can be several times too narrow."], "on_the_method": {"known_error": "We have no test on magnets or on bands as narrow as its electrons' and holes', whose masses depend strongly on the functional, and whose real carriers often hop as small polarons."}}, "run_times": {"this_property": ["r²SCAN single point with band energies, 6 runs (10 atoms, 210 k-points, spin-polarised): from 35 s (bands at 271 k-points) to 75 s (bands at 320 k-points) on 16 vCPUs (Intel Xeon), summing to 5.5 min.", "BoltzTraP2, band interpolation and Boltzmann transport (10 atoms, 6 bands, 649 irreducible k-points): 15 s on 4 vCPUs (AMD EPYC).", "Together these used 88 vCPU-minutes."]}}